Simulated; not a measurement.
{"formula": "Sc2CrCo3", "space_group": "P6_3/mmc", "property": "magnetic ordering temperature, exchange couplings and magnons", "method": {"name": "r²SCAN linear response, with a classical Monte Carlo", "program": "The DFT code and UppASD 6.0.2"}, "notes": ["The spins are turned slightly, with all the electrons free to relax, and the energy is mapped on E = −Σ J e·e over pairs of unit vectors, so a positive J favours parallel spins.", "The model leaves out anisotropy, which can hold a collinear order against a small gain.", "The Curie–Weiss temperature is much rougher than an ordering temperature, and can have the wrong sign where couplings compete.", "A coupling's neighbours are the number of such pairs that an atom of its first site has, on average.", "The remaining notes are on the crystal's structure and ground state.", "r²SCAN puts the magnetic metals Cr, Fe and Co too low in energy beside many of their compounds, so one that has been made can seem unstable, most of all where that element is among its competing phases.", "A non-collinear magnetic order, of which none was calculated, may be lower.", "r²SCAN can give a metal moments that are too large, or that the real one lacks, and can choose the wrong order."], "caution": "Some of these results are doubtful; see the notes after them.", "values": {"curie_temperature_K": null, "mean_field_temperature_K": null, "curie_weiss_temperature_K": 629, "model_keeps_the_order": false, "magnon_bandwidth_meV": null, "mean_spins_with_what_they_induce_μB": {"Cr": 2.83, "Co": 1.12}, "chief_couplings": [{"pair": "Co–Co", "distance_Å": 2.39, "neighbours": 2, "spins": "parallel", "J_meV": 71.6}, {"pair": "Co–Co", "distance_Å": 2.51, "neighbours": 2, "spins": "parallel", "J_meV": 47.7}, {"pair": "Co–Co", "distance_Å": 4.24, "neighbours": 4, "spins": "parallel", "J_meV": 3.2}, {"pair": "Co–Co", "distance_Å": 5.08, "neighbours": 2, "spins": "parallel", "J_meV": 8.2}, {"pair": "Cr–Co", "distance_Å": 2.54, "neighbours": 3, "spins": "opposed", "J_meV": 11.7}, {"pair": "Cr–Co", "distance_Å": 2.54, "neighbours": 3, "spins": "parallel", "J_meV": 8.7}, {"pair": "Cr–Co", "distance_Å": 4.26, "neighbours": 6, "spins": "opposed", "J_meV": -5.0}, {"pair": "Cr–Co", "distance_Å": 4.26, "neighbours": 6, "spins": "parallel", "J_meV": -0.9}, {"pair": "Cr–Cr", "distance_Å": 4.18, "neighbours": 2, "spins": "opposed", "J_meV": -6.2}, {"pair": "Cr–Cr", "distance_Å": 8.36, "neighbours": 1, "spins": "parallel", "J_meV": 9.4}, {"pair": "Cr–Cr", "distance_Å": 8.36, "neighbours": 1, "spins": "parallel", "J_meV": 0.8}]}, "structure": {"cell": {"a": 4.899, "c": 8.361}, "sites": [["Sc", "4f", "1/3", "2/3", 0.0707], ["Cr", "2a", 0, 0, 0], ["Co", "6h", 0.8295, 0.659, 0.25]], "relaxed_in": "r²SCAN", "starting_structure": "a calculated one from the Alexandria database"}, "ground_state": {"method": "r²SCAN", "program": "dft", "energy_above_hull_meV_per_atom": 114, "magnetic_order": "ferrimagnetic"}, "notes_on_the_results": {"notes": ["In this calculation it is a metal. The moment on Sc (0.31 μB) counts as induced, and not as a spin. Induced moments are by Hirshfeld's partitioning.", "All of one atom's couplings add up to: Cr −1.59, Co +275 meV. In such a sum each counts as positive where it favours this order. The model fades them out between 12 and 24 Å, and each sum is of the faded ones, though the chief couplings are given whole. Pairs that the crystal's symmetry relates have different couplings in this order, which no Heisenberg model on a rigid lattice would give. One cause may be that the order strains the cell, so that the pairs' lengths differ from those listed by up to 0.02 Å. The couplings are therefore averaged, and then add up to: Cr −19.0, Co +269 meV. In the model, parallel spins lie 23 meV per spin below this order, with the structure held.", "Cooled in UppASD, the model ends in another collinear order, 23 meV per spin below this order. That gain is 18.6% of the cooled state's energy. In that state the Cr–Co pairs at 2.54 Å that are opposed in this order have a mean cosine of +1.00, and the Cr–Cr pairs at 6.44 Å that are opposed in this order have a mean cosine of +1.00. That is for the averaged couplings. With those that were calculated, a small turn lowers this order's energy markedly, so a canted state or another order may lie lower.", "In a classical Monte Carlo (UppASD) the cooled state orders at 609 K, against 1050 K in mean field. Since that state isn't the collinear order that was calculated, neither of its temperatures is given as a value. Couplings from small turns may not hold so far from the calculated order, so they suggest only that turning some spins would lower it. Pairs with the small moments of Co carry 91% of the couplings. Such moments change their size as they turn, which the model leaves out, so the temperatures are rough. In a ferrimagnet the Curie–Weiss temperature describes only the susceptibility far above the transition, and says little about the transition itself.", "The response is on a k-mesh of 600 points, with a smearing of 0.1 eV.", "A metal's distant couplings converge slowly. In our test on 142 metals of up to 16 atoms, by the force theorem, a k-mesh 1.5 times as fine, with the couplings faded out by 36 Å, changed the mean-field temperature by a median 1%. It changed those stiffnesses and magnon speeds that we would give as values by a median 3%, and one in ten by over 14%, and it reversed the order's stability against small turns in 9 of the metals.", "The remaining notes are on the crystal's structure and ground state.", "In its magnetic order, a distortion shifts atoms by up to 0.01 Å, which is averaged out in the structure that is given."]}, "run_times": {"this_property": ["r²SCAN single point (12 atoms, 144 k-points, spin-polarised, light settings): 15 s on 4 vCPUs (Intel Xeon).", "r²SCAN single point with exchange couplings (12 atoms, 600 k-points, spin-polarised): 7.6 min on 16 vCPUs (Intel Xeon).", "UppASD, classical Heisenberg Monte Carlo temperature scan with the model's ground state (8 spins and 10,780 couplings per cell, supercells of some thousands of spins): 12 min on 4 vCPUs (AMD EPYC).", "Together these used 2.8 vCPU-hours."]}}